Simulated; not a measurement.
{"formula": "La2MgNi4Sn3", "space_group": "P-4m2", "property": "orbital make-up of the electronic states", "method": {"name": "r²SCAN, with Löwdin's projections of the states", "program": "our DFT code", "known_error": "In our tests on 61 crystals, our DFT code and VASP agreed within 0.05 eV on a centre and 1 point on a share nine times in ten, but another choice of orbitals often changes a share by 10 to 60% of itself, and typically moves a centre by 0.1 eV, or by 0.3 for an early metal's d and 0.7 for a metal's p."}, "notes": ["Our DFT code projects the states on free atoms' orbitals, made orthogonal by Löwdin's method, and our own script averages over energy, so counts and shares are approximate.", "A shell's centre is the mean energy of the middle 80% of its filled states, over all its element's atoms, and its marks are the means around their 10% and 90% points. Its count includes its share of the bonds, so a formally empty shell has one too.", "Energies are from the Fermi level, and states are counted down to −12 eV, or −17 for La 5d, Sn 5s and Sn 5p. A shell may have gaps between its marks, so its centre is a mean and needn't be a level. Weight in a distant band can pull a mark far out, and the centre too.", "Densities of states are of both spins, and are converged to about 5%, except beside narrow peaks and in dips. Those at the Fermi level are averaged over about 0.1 eV, so beside a steep edge they take in its tail.", "The rest of the states lies in shells that aren't named, such as most elements' outer s, or in no orbital, as between the atoms. Most metals' empty p shells aren't projected on, so their neighbours' counts and shares take in part of that weight.", "The d shell of La is wide enough to take in part of the neighbours' states, so its weight in the filled states and at the Fermi level can be too high.", "The f shell of La is empty in the free atom, so its count is mixed in from other states, and its weight in the filled states and at the Fermi level depends much on the projection.", "These states are calculated without spin–orbit coupling, which would split Sn 5p."], "structure": {"cell": {"a": 4.446, "c": 10.187}, "sites": [["La", "2g", 0, 0.5, 0.2622], ["Mg", "1a", 0, 0, 0], ["Ni", "1c", 0.5, 0.5, 0.5], ["Ni", "1d", 0, 0, 0.5], ["Ni", "2g", 0, 0.5, 0.8711], ["Sn", "1b", 0.5, 0.5, 0], ["Sn", "2g", 0, 0.5, 0.6245]], "relaxed_in": "r²SCAN", "starting_structure": "a calculated one from the Alexandria database"}, "values": {"filled_shells": {"La 5d": {"electrons_per_atom": 2.3, "centre_eV": -2.23, "lower_mark_eV": -6.5, "upper_mark_eV": -0.3}, "La 4f": {"electrons_per_atom": 0.2, "centre_eV": -1.54, "lower_mark_eV": -3.9, "upper_mark_eV": -0.2}, "Ni 3d": {"electrons_per_atom": 9.0, "centre_eV": -1.62, "lower_mark_eV": -2.6, "upper_mark_eV": -0.8}, "Sn 5s": {"electrons_per_atom": 1.4, "centre_eV": -7.74, "lower_mark_eV": -8.8, "upper_mark_eV": -4.2}, "Sn 5p": {"electrons_per_atom": 3.1, "centre_eV": -2.73, "lower_mark_eV": -4.6, "upper_mark_eV": -0.5}}, "states_at_the_fermi_level_per_eV_per_atom": 0.65, "mean_states_per_eV_per_atom_in_ranges_from_the_fermi_level": {"−1.5 to 0 eV": 1.47, "−0.3 to 0 eV": 0.75, "0 to 0.3 eV": 0.7, "0 to 1.5 eV": 0.47}, "shares_at_the_fermi_level_percent": {"Ni 3d": 39, "La 5d": 24, "Sn 5p": 22, "La 4f": 2, "Sn 5s": 2, "the rest": 11}, "states_at_the_fermi_level_per_eV_per_atom_of_its_element": {"La 5d": 0.78, "La 4f": 0.078, "Ni 3d": 0.64, "Sn 5s": 0.034, "Sn 5p": 0.48}}, "ground_state": {"method": "r²SCAN", "program": "our DFT code", "energy_above_hull_meV_per_atom": 25, "magnetic_order": "none"}, "notes_on_the_results": {"notes": ["Within 1.5 eV of the Fermi level the density of states, per eV and atom and averaged over about 0.1 eV, is highest (5.07) at −1.45 eV. It stays above half of that from −1.73 to −1.27 eV, which reaches beyond those 1.5 eV. Within 1.5 eV of the Fermi level it is lowest (0.24) at the upper end of that range."]}, "run_times": {"this_property": ["Our DFT code, r²SCAN single point with density of states (10 atoms, 256 k-points, 1,575-point k-mesh for the density of states): 25 s on 16 vCPUs (AMD EPYC)."]}}